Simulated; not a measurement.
{"formula": "Y2Rh6BC", "space_group": "Fm-3m", "property": "relaxed structure and formation energy", "method": {"name": "r²SCAN", "program": "dft", "known_error": "On alloys and other crystals with few anions or none in our tests, it missed measured formation enthalpies by 0.05 eV per atom and volumes by 1.5% on average. Its competing phases and elements may have used one too. Put on one zero, their energies agreed within 0.13 meV per atom in nine of ten, but about one magnetic run in fifty ended in another state."}, "notes": ["A learned potential took the relaxation's first steps, and DFT finished it. No distortion of lower symmetry was looked for, except any that an order of spins or orbitals brings, so the crystal may be unstable against one.", "The hull is built from a list of measured and predicted phases of these elements, in the same method. Most of those were relaxed by a learned potential and then loosely by DFT, which in a few left the potential's cell as it was.", "In our tests the cohesive energies of 22 transition metals missed by 0.4 eV per atom on average, and a compound carries its elements' errors in proportion.", "The states at the Fermi level are averaged over about 0.1 eV.", "Our list of phases has no other structure of this formula, so none was compared."], "values": {"formation_energy_eV_per_atom": -0.698, "energy_above_hull_meV_per_atom": 0, "cohesive_energy_eV_per_atom": 6.17, "band_gap_eV": 0.0, "states_at_fermi_level_per_eV_per_atom": 0.65, "unenhanced_sommerfeld_coefficient_mJ_per_K2_per_mol_of_atoms": 1.52, "density_g_per_cm3": 9.41, "volume_Å3_per_atom": 14.43, "magnetic_order": "none", "dimensions_of_bonding": 3, "is_polar": false, "nearest_neighbours_Å": {"Rh–C": 2.06, "Rh–B": 2.11, "Y–Rh": 2.94}, "neighbours": {"Y": "12 Rh at 2.94 Å [cuboctahedron]", "Rh": "1 C at 2.06 Å, 1 B at 2.11 Å (C–Rh–B 180°), 8 Rh (4 at 2.91 and 4 at 2.98 Å) and 4 Y at 2.94 Å", "B": "6 Rh at 2.11 Å [BRh₆ octahedron]", "C": "6 Rh at 2.06 Å [CRh₆ octahedron]"}, "lowest_mixture_of_other_formulas": [{"formula": "YRh3B", "space_group": "Pm-3m", "share_of_atoms": 0.5, "formation_energy_eV_per_atom": -0.828, "structure_is_from": "the Materials Project"}, {"formula": "Y2Rh6C", "space_group": "Fm-3m", "share_of_atoms": 0.45, "formation_energy_eV_per_atom": -0.615, "structure_is_from": "Alexandria"}, {"formula": "C", "share_of_atoms": 0.05}], "energy_above_that_mixture_meV_per_atom": -7}, "structure": {"cell": {"a": 8.326}, "sites": [["Y", "8c", 0.25, 0.25, 0.25], ["Rh", "24e", 0.2529, 0, 0], ["B", "4a", 0, 0, 0], ["C", "4b", 0.5, 0.5, 0.5]], "relaxed_in": "r²SCAN", "before_relaxation": {"source": "a guess, made by putting other elements into another crystal's structure, and relaxing or resizing it with learned potentials", "space_group": "Fm-3m", "cell": {"a": 8.338}, "sites": [["Y", "8c", 0.25, 0.25, 0.25], ["Rh", "24e", 0.2529, 0, 0], ["B", "4a", 0, 0, 0], ["C", "4b", 0.5, 0.5, 0.5]]}}, "notes_on_the_results": {"notes": ["The formation energy is relative to hcp Y (ferromagnetic in r²SCAN, unlike the real metal; the moments lower that metal by about 40 meV per Y atom), fcc Rh, α-rhombohedral B and graphite.", "The relaxed crystal is itself among the listed phases, one built by analogy with a form of Y₂Rh₆BH.", "No lower state came from starting with parallel or opposed spins."]}, "run_times": {"relaxation_and_ground_state": ["The learned potential PET-MAD, first guess at the structure, which DFT may not use (10 atoms): 9 s on 4 vCPUs (AMD EPYC).", "r²SCAN single point, 9 runs: from 7 s (10 atoms, 6×6×6 k-mesh, light settings) to 28 s (20 atoms, 108 k-points, spin-polarised, light settings) on 4 vCPUs (AMD EPYC), summing to 2.0 min.", "r²SCAN single point, 2 runs (20 atoms, 108 k-points, spin-polarised, light settings): 9 s each on 16 vCPUs (AMD EPYC).", "r²SCAN relaxation (10 atoms, 7×7×7 k-mesh, 5 steps): 12 s on 4 vCPUs (AMD EPYC).", "r²SCAN single point with band energies (10 atoms, 7×7×7 k-mesh, bands at 68 k-points): 14 s on 4 vCPUs (AMD EPYC).", "Together these used 15 vCPU-minutes."]}}